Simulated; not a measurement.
{"formula": "CsErZnSe3", "space_group": "Cmcm", "property": "the gap and the moments in a hybrid functional", "method": {"name": "a hybrid functional, starting from the crystal as relaxed in r²SCAN+rVV10", "program": "dft", "settings": {"hybrid": "PBE0"}, "run_in": "PBE0", "as_run": ["The DFT code calculated the crystal as relaxed in r²SCAN+rVV10, with no atom moved, in PBE0, which has 25% exact exchange at every range, with the rest of exchange and correlation from PBE."], "in_general": "Bands and any moments are made self-consistent in the hybrid from the ground state's magnetic order, with atoms held and without spin–orbit coupling. The less a crystal screens, the more exact exchange it needs. In our tests against 125 nonmagnetic solids' measured gaps, HSE06 was mostly nearer where PBE0 gave under 5 eV, which averaged 0.5 too wide. PBE0 was nearer above. Beyond 6.5 eV both fell short. The DFT code gives the levels and the moments, and our own scripts find the band edges among them.", "caveats": ["The 4f electrons of Er are held in the core, so these bands lack their levels, some of which may really lie inside a gap.", "Our PAW files hold the 4f electrons of Er in the core, as those of a trivalent ion, so its 4f moments and levels are left out unless a method treats that shell by name."]}, "notes": ["The DFT code calculated the crystal as relaxed in r²SCAN+rVV10, with no atom moved, in PBE0, which has 25% exact exchange at every range, with the rest of exchange and correlation from PBE.", "The 4f electrons of Er are held in the core, so these bands lack their levels, some of which may really lie inside a gap."], "values": {"band_gap_by_PBE0_in_eV": 3.73}, "structure": {"cell": {"a": 4.092, "b": 15.799, "c": 10.8}, "sites": [["Cs", "4c", 0, 0.2587, 0.25], ["Er", "4a", 0, 0, 0], ["Zn", "4c", 0, 0.5407, 0.25], ["Se", "4c", 0, 0.946, 0.25], ["Se", "8f", 0, 0.3817, 0.5564]], "relaxed_in": "r²SCAN+rVV10", "starting_structure": "a measured one from the Crystallography Open Database"}, "notes_on_the_results": {"notes": ["Band gap (PBE0): 3.73 eV, indirect, from Γ to the zone-boundary point k = (0, 1, 0). The least direct gap is 3.81 eV, at Γ. r²SCAN+rVV10's own gap is 2.57 eV, and its least direct gap is 2.63 eV. Here k is in the reciprocal axes of the conventional cell."]}, "run_times": {"this_calculation": ["PBE0 single point with band energies (12 atoms, 48 k-points, bands at 1 k-point): 2.9 min on 16 vCPUs (Intel Xeon)."]}}